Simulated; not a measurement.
{"formula": "Ca2NiCoN2", "space_group": "Pmmm", "property": "band gap and magnetic moments under pressure", "method": {"name": "r²SCAN, from cells of slightly less and more volume with the shape and atoms relaxed, at 0 K", "program": "dft", "known_error": "In our tests of r²SCAN on nine mostly stiff crystals without moments, the gap's dE/d ln V was on average 1.0 eV from the measured one and its dE/dP 7 meV per GPa, though a soft crystal's error per GPa can be many times that, and those tests say nothing of a magnet's slopes."}, "notes": ["The remaining notes are on the crystal's structure and ground state.", "r²SCAN can choose the wrong magnetic order, or give one to a crystal that really has none."], "caution": "Some of these results are doubtful; see the notes after them.", "values": {"gap_slope_with_pressure_meV_per_GPa": null, "gap_slope_with_log_volume_eV": null, "least_direct_gap_slope_with_log_volume_eV": null, "log_moment_slope_with_log_volume": null, "hydrostatic_bulk_modulus_GPa": 105}, "structure": {"cell": {"a": 3.55, "b": 3.547, "c": 7.036}, "sites": [["Ca", "2q", 0, 0, 0.2486], ["Ni", "1f", 0.5, 0.5, 0], ["Co", "1h", 0.5, 0.5, 0.5], ["N", "1b", 0.5, 0, 0], ["N", "1g", 0, 0.5, 0.5]], "relaxed_in": "r²SCAN", "starting_structure": "a calculated one from the Open Quantum Materials Database"}, "ground_state": {"method": "r²SCAN", "program": "dft", "energy_above_hull_meV_per_atom": 0, "band_gap_eV": 0.15, "magnetic_order": "antiferromagnetic"}, "notes_on_the_results": {"notes": ["With 1% less and more volume (steps of 0.01 in ln V), and the shape and atoms relaxed, in the same magnetic order, the pressure changes by +1.31 and −0.79 GPa, which is a bulk modulus of 105 GPa. Each 1% of volume changes a by 0.28%, b by 0.21% and c by 0.51%.", "The r²SCAN gap changes by −16 meV when squeezed and by +24 meV when stretched. Those make no single slope. The squeezed side alone gives a dE/d ln V of 1.57 eV and the stretched side 2.41, and neither counts as a result.", "The least direct gap changes by +30 meV when squeezed and by +49 meV when stretched. Those make no single slope. The squeezed side alone gives a dE/d ln V of −2.99 eV and the stretched side 4.92, and neither counts as a result.", "The integral of the spin density's size, which is 0.44 μB per atom, changes by −1.05% when squeezed and by +0.42% when stretched. Those make no single slope, as where the spin state changes. The squeezed side alone gives a d ln m/d ln V of 1.05 and the stretched side 0.42, and neither counts as a result.", "The remaining notes are on the crystal's structure and ground state.", "In its magnetic order, a distortion shifts atoms by up to 0.01 Å, which is averaged out in the structure that is given.", "Calculated moments can open a gap as narrow as this crystal's in one that is really a metal, as r²SCAN's do in TaSe₂, though a real gap may also be wider."]}, "run_times": {"this_property": ["r²SCAN relaxation in a fixed cell, 8 runs (24 atoms, 128 k-points, spin-polarised): from 36 s to 11 min (both of those: 4 steps) on 16 vCPUs (AMD EPYC), summing to 19 min.", "r²SCAN single point with band energies, 3 runs (24 atoms, 128 k-points, spin-polarised): from 49 s (bands at 87 k-points) to 1.7 min (bands at 125 k-points) on 16 vCPUs (AMD EPYC), summing to 3.8 min.", "Together these used 6.1 vCPU-hours."]}}